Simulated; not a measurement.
{"formula": "Ti3.667V1.333Se4", "space_group": "I4/m", "property": "random alloy", "of": {"alloy": "(Ti1-xVx)5Se4", "x": 0.267}, "method": {"name": "r²SCAN on a special quasirandom cell of 54 atoms, at 0 K and without the entropy of mixing", "program": "The DFT code, and icet 4.0 for the arrangement", "known_error": "We have no test on such alloys, and in our tests on eight alloys of two metals, the mixing energy missed the measured or fitted one by 17 meV per atom on average, and by 48 in Cu–Au."}, "notes": ["In our tests on metals, r²SCAN made strong magnets' moments 14% too large on average, and gave moments to many that have no magnetic order, which can also shift a mixing energy.", "Without a U, r²SCAN's gap in a compound with moments on an open d shell can be several times too narrow, or missing.", "V is spread evenly over 2 kinds of site, though real atoms may prefer one.", "The formation energy is relative to ω-Ti (lower in r²SCAN than its usual form), bcc V and trigonal Se."], "caution": "Some of these results are doubtful; see the notes after them.", "values": {"mixing_energy_meV_per_atom": 15.3, "interaction_parameter_eV_per_shared_site": 0.141, "formation_energy_eV_per_atom": -1.084, "net_spin_moment_μB_per_atom": 0.0, "mean_sizes_of_spin_moments_in_atomic_spheres_μB": {"Ti": 0.35, "V": 1.48}, "density_g_per_cm3": 5.7, "volume_Å3_per_atom": 18.11, "volume_above_vegards_law_percent": -1.9}, "structure": {"cell": {"a": 9.625, "c": 3.518}, "sites": [[{"Ti": 0.733, "V": 0.267}, "2a", 0, 0, 0], [{"Ti": 0.733, "V": 0.267}, "8h", 0.3086, 0.3792, 0], ["Se", "8h", 0.0625, 0.2713, 0]], "relaxed_in": "r²SCAN", "starting_structure": "one between the relaxed Ti5Se4 and V5Se4, both begun in the structure of Ti5Se4, which is a calculated one from the Materials Project"}, "ground_state": {"method": "r²SCAN", "program": "dft", "energy_above_hull_meV_per_atom": 38}, "notes_on_the_results": {"notes": ["Those differ slightly, which adds to the error of any difference between the runs, and can by itself fail a check.", "Among measured and predicted phases the hull is of TiSe (P-6m2), V and VSe (P6_3/mmc), and lies 23 meV per atom below the end members in this structure, from which the mixing energy is taken.", "The mixing energy takes the end members on the cell's own k-points, and would be 15.3 meV per atom with them on their usual meshes. In our tests on small cells of metals, the k-points left errors of up to 4 meV per atom in the mixing energy.", "The cell's spins were started in the antiferromagnetic order that was found for V5Se4. No other start was tried, so a lower state may exist, and a real alloy's spins may be disordered. The mixing energy is taken from each end member's own lowest state, which for Ti5Se4 is antiferromagnetic.", "Of its spins, 1 of the 8 on V and 9 of the 16 on Ti ended reversed.", "The structure is the supercell's average, in Ti5Se4's symmetry, and the atoms lie up to 0.12 Å from its sites. A learned potential took the relaxation's first steps, and DFT finished it."]}, "run_times": {"this_property": ["r²SCAN single point, 10 runs (9 atoms): from 8 s (192 k-points, light settings) to 92 s (192 k-points, spin-polarised, light settings) on 4 vCPUs (AMD EPYC), summing to 4.2 min.", "r²SCAN single point, 8 runs (spin-polarised): from 10 s (18 atoms, 96 k-points, light settings) to 87 s (18 atoms, 324 k-points) on 16 vCPUs (AMD EPYC), summing to 3.8 min.", "r²SCAN relaxation, 4 runs: from 10 s (9 atoms, 324 k-points, 6 steps) to 1.8 min (18 atoms, 140 k-points, spin-polarised, 8 steps) on 16 vCPUs (AMD EPYC), summing to 2.5 min.", "r²SCAN single point with band energies (18 atoms, 324 k-points, bands at 370 k-points, spin-polarised): 2.4 min on 16 vCPUs (AMD EPYC).", "The learned potential PET-OMat, first guess at the structure, which DFT may not use (9 atoms): 6 s on 4 vCPUs (AMD EPYC).", "r²SCAN single point, 4 runs (9 atoms, spin-polarised): from 32 s (81 k-points) to 4.2 min (320 k-points, light settings) on 4 vCPUs (Intel Xeon), summing to 7.8 min.", "r²SCAN relaxation, 14 runs (spin-polarised): from 6 s (18 atoms, 112 k-points, 2 steps) to 9.4 min (54 atoms, 48 k-points, 8 steps) on 16 vCPUs, summing to 15 min.", "r²SCAN single point, 11 runs (9 atoms, light settings): from 9 s (180 k-points) to 42 s (192 k-points, spin-polarised) on 4 vCPUs (Intel Xeon), summing to 3.9 min.", "r²SCAN single point, 23 runs (spin-polarised): from 4 s (18 atoms, 90 k-points, light settings) to 19 min (54 atoms, 120 k-points) on 16 vCPUs, summing to 28 min.", "r²SCAN single point with band energies, 2 runs (18 atoms, 324 k-points, spin-polarised): 23 s (bands at 30 k-points) and 46 s (bands at 205 k-points) on 16 vCPUs (AMD EPYC).", "The learned potential PET-OMat, relaxations of the shaken end members, with the choice of their supercell (54 atoms): 34 s on 4 vCPUs (AMD EPYC).", "icet and the learned potential PET-OMat, search for a special quasirandom structure, and its relaxation to start DFT from (54 atoms): 34 s on 4 vCPUs (AMD EPYC).", "Together these used 15 vCPU-hours.", "Its runs, timed or not, include those on its pure end members."]}}